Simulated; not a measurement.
{"formula": "Mg2MnF6", "space_group": "P-31m", "property": "band gap", "method": {"name": "HSE06, without phonons or spin–orbit coupling", "program": "dft", "known_error": "We have no test on such salts of divalent manganese, and in our tests on ten ionic halides without moments, to which it gave 4 to 6 eV, HSE06 was 1.1 to 2.6 eV narrower than the measured band gap."}, "notes": ["Whether the gap is direct is judged in the zone of the magnetic cell, which is twice as large as the crystal's primitive cell and folds its bands.", "Excitations within a partly filled d shell can absorb light far below this gap.", "The remaining notes are on the crystal's structure and ground state.", "r²SCAN+U can choose the wrong magnetic order, or give one to a crystal that really has none."], "caution": "The crystal's structure or ground state is in some doubt; see the notes after the results.", "values": {"band_gap_eV": 6.19, "gap_type": "direct", "least_direct_gap_eV": 6.19, "sizes_of_the_largest_moments_within_atomic_spheres_μB": {"Mn": 4.33}}, "structure": {"cell": {"a": 5.127, "c": 4.545}, "sites": [["Mg", "2c", "1/3", "2/3", 0], ["Mn", "1b", 0, 0, 0.5], ["F", "6k", 0.3454, 0, 0.2315]], "relaxed_in": "r²SCAN+U (U = 1.7 eV on Mn)", "starting_structure": "a calculated one from the Alexandria database"}, "ground_state": {"method": "r²SCAN+U", "program": "dft", "energy_above_hull_meV_per_atom": 23, "band_gap_eV": 5.05, "magnetic_order": "antiferromagnetic", "kind_of_order_is_decided_in_this_method": false}, "notes_on_the_results": {"notes": ["The remaining notes are on the crystal's structure and ground state.", "The magnetic order is undecided, since the lowest states are too close to rank with confidence.", "The gap depends on the order: in r²SCAN+U and on the same k-points, another state, with a net moment of 5.0 μB per formula unit, has a gap that is 0.42 eV narrower."]}, "run_times": {"this_property": ["HSE06 single point (18 atoms, 32 k-points, spin-polarised): 10 s on 16 vCPUs (AMD EPYC)."]}}